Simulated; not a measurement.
{"formula": "CsSc5S8", "space_group": "C2/m", "property": "lattice thermal conductivity", "of": {"temperature_K": 300}, "method": {"name": "the phonons' Boltzmann equation with three-phonon, four-phonon and isotope scattering, and wave-like tunnelling between branches, on forces from r²SCAN", "program": "The DFT code, phono3py 4.13 and FourPhonon 1.3, with our own scripts for the force constants", "known_error": "In our test of r²SCAN near 300 K on 44 crystals that are bonded in three dimensions, it lay typically 13% above single crystals' measured values and 50% above polycrystals', and one in ten was off by a factor of 2."}, "notes": ["The crystal is taken as perfectly ordered, and any mixing of its elements on one kind of site, as in a solid solution, would usually lower the conductivity, and greatly if their masses differ widely.", "The conductivity is a mean over directions, for the perfect lattice as it is at 0 K, whether or not that survives to this temperature.", "The force constants were fitted to the forces in 100 randomly displaced supercells, with Born charges found by perturbation theory with r²SCAN.", "The strongest bonds set the cubic forces' share, which says little of a loosely held atom.", "The carriers' medians are weighted by the heat that each mode carries, and that of the free path needn't be the product of the other two. These medians follow whichever modes still carry the heat, so more scattering can raise them.", "The carriers' speed along a direction is only its part that way, and the figures that name no direction are of the mean.", "Branches are counted from the lowest at each wavevector.", "The phonons' mesh has 630 wavevectors, and a listed mode's share of the heat is that of all its equivalent wavevectors together. The modes nearest Γ also stand for the longer waves that the mesh misses, so their shares, and those of the lowest frequencies, depend on the mesh.", "Tunnelling between branches is in the conductivity, and is left out of the shares of the heat and of the medians.", "Wavevectors q are in the reciprocal axes of the conventional cell.", "The remaining notes are on the crystal's structure and ground state.", "The gap in r²SCAN is typically 20 to 30% too narrow, by our tests."], "structure": {"cell": {"a": 19.163, "b": 3.744, "c": 9.324, "beta": 104.41}, "sites": [["Cs", "2a", 0, 0, 0], ["Sc", "2d", 0, 0.5, 0.5], ["Sc", "4i", 0.1574, 0, 0.4653], ["Sc", "4i", 0.2047, 0, 0.8416], ["S", "4i", 0.0778, 0, 0.6504], ["S", "4i", 0.2658, 0, 0.3469], ["S", "4i", 0.3301, 0, 0.0108], ["S", "4i", 0.4146, 0, 0.6753]], "relaxed_in": "r²SCAN", "starting_structure": "a calculated one from the Alexandria database"}, "values": {"conductivity_W_per_m_K": 2.9, "conductivity_by_axis_W_per_m_K": {"a": 2.0, "b": 4.8, "c": 1.7}, "principal_conductivities_W_per_m_K": [1.7, 2.1, 4.8], "isotopically_pure_conductivity_W_per_m_K": 2.9, "conductivity_in_100_nm_grains_W_per_m_K": 2.3, "conductivity_by_axis_within_one_100_nm_grain_W_per_m_K": {"a": 1.5, "b": 4.2, "c": 1.1}, "frequency_below_which_heat_is_carried_in_100_nm_grains_cm-1": {"50%": 97, "90%": 226}, "percent_of_heat_by_the_lowest_three_branches_in_100_nm_grains": 29, "lattice_thermal_diffusivity_mm2_per_s": 1.8, "isochoric_heat_capacity_MJ_per_m3_K": 1.62, "heat_carriers": {"median_free_path_nm": 10, "median_speed_km_per_s": 2.3, "median_lifetime_ps": 4.4, "percent_of_heat_capacity_that_carries_half_the_heat": 3.1}, "heat_carriers_along_the_best_direction": {"median_speed_km_per_s": 1.8, "median_lifetime_ps": 3.4, "percent_of_heat_capacity_that_carries_half_the_heat": 4.1}, "heat_carriers_along_the_worst_direction": {"median_speed_km_per_s": 1.7, "median_lifetime_ps": 19, "percent_of_heat_capacity_that_carries_half_the_heat": 0.2}, "frequency_below_which_heat_is_carried_cm-1": {"50%": 79, "90%": 199}, "percent_of_heat_by_frequency_cm-1": {"0 to 50": 37, "50 to 100": 24, "100 to 150": 18, "150 to 200": 11, "200 to 250": 3, "250 to 300": 3, "over 300": 4}, "percent_of_heat_by_branch": {"1": 13, "2": 14, "3": 15, "4": 6, "5": 6, "6": 5, "7 to 42": 40}, "modes_that_carry_the_most_heat": [{"branch": 3, "at": "q = (0, 0, 1/7)", "equivalent_wavevectors": 2, "frequency_cm-1": 29, "speed_km_per_s": 5.4, "lifetime_ps": 44, "percent_of_heat": 3.2}, {"branch": 2, "at": "q = (0, 1/15, 1/7)", "equivalent_wavevectors": 4, "frequency_cm-1": 27, "speed_km_per_s": 3.2, "lifetime_ps": 43, "percent_of_heat": 2.2}, {"branch": 1, "at": "q = (0, 0, 1/7)", "equivalent_wavevectors": 2, "frequency_cm-1": 13, "speed_km_per_s": 2.6, "lifetime_ps": 110, "percent_of_heat": 1.9}, {"branch": 3, "at": "q = (0, 1/15, 0)", "equivalent_wavevectors": 2, "frequency_cm-1": 35, "speed_km_per_s": 4.8, "lifetime_ps": 28, "percent_of_heat": 1.9}, {"branch": 3, "at": "q = (1/3, 0, 0)", "equivalent_wavevectors": 2, "frequency_cm-1": 32, "speed_km_per_s": 4.4, "lifetime_ps": 28, "percent_of_heat": 1.6}, {"branch": 2, "at": "q = (1/3, 1/15, 0)", "equivalent_wavevectors": 4, "frequency_cm-1": 28, "speed_km_per_s": 2.8, "lifetime_ps": 33, "percent_of_heat": 1.3}, {"branch": 1, "at": "q = (1/3, 0, 0)", "equivalent_wavevectors": 2, "frequency_cm-1": 18, "speed_km_per_s": 3.1, "lifetime_ps": 44, "percent_of_heat": 1.2}, {"branch": 1, "at": "q = (0, 1/15, 1/7)", "equivalent_wavevectors": 4, "frequency_cm-1": 21, "speed_km_per_s": 2.6, "lifetime_ps": 39, "percent_of_heat": 1.2}], "heat_capacity_weighted_anharmonic_linewidth_percent_of_frequency": 2.0, "cubic_forces_at_classical_thermal_displacements_percent_of_harmonic": 18, "four_phonon_percent_of_heat_carrying_phonons_scattering": 9, "tunnelling_percent_of_conductivity": 7}, "ground_state": {"method": "r²SCAN", "program": "dft", "energy_above_hull_meV_per_atom": 2, "magnetic_order": "none"}, "notes_on_the_results": {"notes": ["The direction of the lowest principal value lies 18° from c.", "The conductivity would be 4% lower without four-phonon scattering, and 2% lower in the relaxation-time approximation.", "Our own correction for the longest sound waves, which phono3py's mesh samples poorly, gives 9% of the conductivity.", "The grains' walls are taken to scatter every phonon. The conductivity in grains includes 0.20 W/(m K) of tunnelling, which was calculated again with the walls' scattering added to the modes' widths. The values by axis within one grain include tunnelling.", "Tunnelling isn't calculated again for the mean values without four-phonon scattering and with one isotope of each element, but is held at 0.20 W/(m K).", "By the fitted force constants, the lowest optical mode at Γ is 46 cm⁻¹, moving the atoms mostly along a, with 74% of its kinetic energy on Cs, 14% on S and 11% on Sc; and the lowest mode of the waves that double the cell, at q = (1/2, 1/2, 1/2), is 28 cm⁻¹, moving the atoms mostly along a, with 100% of its kinetic energy on Cs. Under 40 cm⁻¹ the fit can be off by tens of cm⁻¹, and can hide a weak instability. A mode can be low because its atoms are heavy, so these shares needn't show which atom is held most loosely.", "A separate calculation of its harmonic spectrum, by frozen waves, found no imaginary mode at its own wavevectors."]}, "run_times": {"this_property": ["Drawing of randomly displaced supercells: 1 s on 4 vCPUs (AMD EPYC).", "r²SCAN single point, 104 runs: from 5 s (56 atoms, 5 k-points) to 58 s (70 atoms, 10 k-points) on 16 vCPUs, summing to 39 min.", "r²SCAN DFPT permittivity and Born charges with their ground state (14 atoms, 60 k-points, further k-points of its own for the field's response): 27 s on 16 vCPUs (Intel Xeon).", "phono3py and FourPhonon, phonon Boltzmann transport with three-phonon scattering and randomly sampled four-phonon processes, after a fit of force constants to given forces (14 atoms, 630 three-phonon q-points): 7.8 min on 16 vCPUs (AMD EPYC).", "Together these used 13 vCPU-hours."]}}